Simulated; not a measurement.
{"material": "Hf0.5Zr0.5O2 with Sc on 12.5% of the cation sites and compensating vacancies on 3.12% of the O sites, as a (111) film at 0% biaxial strain", "wanted": "its permittivity, stiffness and piezoelectric constants", "series": ["Hf0.5Zr0.5O2 with 2n Sc on cation sites and n anion vacancies, in a cell of 32 formula units, as a (111) film at 0% strain: the number n changes", "Hf0.5Zr0.5O2 with 4 X on cation sites and 2 anion vacancies, in a cell of 32 formula units, as a (111) film at 0% strain: the element X changes", "Fluorite oxides with 4 Sc on cation sites and 2 anion vacancies, in a cell of 32 formula units, as a (111) film at 0% strain: the host changes", "Hf0.5Zr0.5O2 with 4 Sc on cation sites and 2 anion vacancies, in a cell of 32 formula units, as a (111) film: the strain changes"], "method": "Plane-wave PAW DFT in our DFT code, at 0 K, in a neutral periodic cell of 32 formula units, Hf14Zr14Sc4O62, with a smooth cutoff centred at 570 eV (510 in HSE06). Structures were searched with the learned potential PET-MAD, and relaxed on the forces of r²SCAN+rVV10. The cations are in one fixed quasi-random arrangement. Vacancies and guest anions are on the lowest sites that a search of each stress-free phase found. The search for the tetragonal phase leans against forms in which Hf and Zr lose their eighth bond, so such a form can lie lower. The film is a bulk cell with no surfaces, whose plane is held at this strain from the same composition's stress-free polar phase (positive is tensile). It can stretch and shear out of that plane. The other phases are clamped to that plane, each in the lowest of the orientations that fit it best. One that wasn't found may last in an orientation that fits less well. Values in r²SCAN, PBEsol and LDA are each relaxed again in that functional, on its own lattice. Gaps are between the last filled and the first empty level on four k-points that include Γ, after a search for lower electronic states, and HSE06's are on the r²SCAN+rVV10 structures. Optical permittivities and Born charges are by perturbation theory, on k-points that our DFT code refines. The ions' harmonic response, the stiffness and the Berry phases are by finite differences on the k-point (¼, ¼, ¼).", "definitions": "Permittivities are relative and at fixed strain, stiffnesses are at fixed field, and piezoelectric constants are the proper ones. All are those of one domain, with no part from moving walls, hopping defects or a change of phase. Axes 1, 2 and 3 are x, y and z, which lie along or near each cell's a, b and c. In the polar phase a is the long axis, and c points along the polarisation as counted from the fluorite structure. The tetragonal phase has a cell like the fluorite's, and its fourfold axis is that of its largest shift, which is usually a. d33f is along the normal of the film, with the plane across it clamped. A mean is a third of the trace. Stiffnesses are the slopes of the stress in the strained state, and C13 is that of σ3. The effective polar frequency is that at which one vibration with all the Born charges' strength would give the ions' part of the permittivity. The shifts are means along axis 3, for a field or a strain along it, and linearity is tested only there. Coordinations are Hoppe's effective ones.", "known_errors": ["Mean errors of r²SCAN+rVV10 against measurements at room temperature, with marks that were set beforehand: monoclinic and polar fluorites' static permittivity, 17% on 4 values (mark 25%); bulk yttria-stabilised zirconia's static permittivity, 21% on 4 values (mark 20%) and 44% on 1 change with doping, which misses; doped tetragonal and cubic films' static permittivity, 41% on 6 values (mark 25%), which misses; yttria-stabilised zirconia's optical permittivity, 9% on 1 value (mark 10%).", "For HfO2 and its alloys alone, the sizes were off by these amounts: static permittivity −31 to +145% (8 values).", "For ZrO2 and its alloys alone, the sizes were off by these amounts: static permittivity −11 to +27% (6 values); optical permittivity +9% (1 value).", "Laboratories differ by up to about half on these permittivities. Stiffnesses, piezoelectric constants, strained films and uncompensated vacancies weren't checked against measurements.", "Against denser k-meshes, in one or two doped cells, the semilocal permittivities, stiffnesses and e33 moved by 0.2% at most, and the shears' e by under 2%, but the one k-point splits tetragonal HfO2's two equal principal values by up to 6%.", "In 16 polar cells VASP, along our DFT code's patterns of shifts, differed on average by 2.9% in the ions' part of ε33, 3.7% in e33 and 0.6% in C33.", "In 3 doped hafnias, the standard deviation between two or three quasi-random arrangements was 0 to 2% in the monoclinic phase's mean static permittivity, 1 to 5% in the polar one's, 18 to 39% in the tetragonal one's and 7 to 43% in e33.", "In 5 doped zirconias, the standard deviation between two or three quasi-random arrangements was 0 to 1% in the monoclinic phase's mean static permittivity, 1 to 10% in the polar one's, 2 to 7% in the tetragonal one's and 3 to 32% in e33."], "doubts": ["Some of these results are doubtful; see the notes after them."], "phases": {"polar orthorhombic (Pca2₁)": {"mean_static_permittivity": {"r²SCAN+rVV10": 28.5, "r²SCAN": 27.2, "PBEsol": 29.0, "LDA": 28.4}, "static_permittivity_normal_to_the_film": {"r²SCAN+rVV10": 27.7, "r²SCAN": 26.4, "PBEsol": 28.2, "LDA": 26.8}, "static_permittivity_11_22_33": {"r²SCAN+rVV10": [20.3, 25.2, 39.9], "r²SCAN": [20.5, 25.7, 35.3], "PBEsol": [21.5, 26.8, 38.7], "LDA": [21.6, 27.3, 36.3]}, "mean_optical_permittivity": {"r²SCAN+rVV10": 4.8, "r²SCAN": 4.78, "PBEsol": 5.23, "LDA": 5.24}, "e33_C_per_m2": {"r²SCAN+rVV10": -0.08, "r²SCAN": -0.37, "PBEsol": -0.31, "LDA": -0.04}, "e31_C_per_m2": {"r²SCAN+rVV10": 1.25, "r²SCAN": -0.13, "PBEsol": 0.71, "LDA": 0.95}, "e32_C_per_m2": {"r²SCAN+rVV10": -1.4, "r²SCAN": -1.32, "PBEsol": -1.24, "LDA": -0.96}, "e15_C_per_m2": {"r²SCAN+rVV10": 0.13, "r²SCAN": 0.01, "PBEsol": 0.08, "LDA": 0.35}, "e24_C_per_m2": {"r²SCAN+rVV10": 0.88, "r²SCAN": 0.75, "PBEsol": 0.84, "LDA": 1.05}, "d33f_pm_per_V": {"r²SCAN+rVV10": 1.74, "r²SCAN": 0.76, "PBEsol": 1.37, "LDA": 1.85}, "C11_C22_C33_GPa": {"r²SCAN+rVV10": [315, 398, 406], "r²SCAN": [321, 390, 401], "PBEsol": [315, 379, 389], "LDA": [353, 417, 420]}, "C23_C13_C12_GPa": {"r²SCAN+rVV10": [135, 99, 142], "r²SCAN": [129, 98, 129], "PBEsol": [129, 103, 135], "LDA": [143, 115, 147]}, "C44_C55_C66_GPa": {"r²SCAN+rVV10": [66, 58, 89], "r²SCAN": [69, 55, 90], "PBEsol": [64, 56, 86], "LDA": [67, 57, 92]}, "gap_eV": {"r²SCAN+rVV10": 4.1, "r²SCAN": 4.11, "PBEsol": 3.64, "LDA": 3.68, "HSE06": 5.24}, "lattice_constants_A": {"r²SCAN+rVV10": [5.214, 5.048, 5.089], "r²SCAN": [5.231, 5.059, 5.102], "PBEsol": [5.206, 5.041, 5.083], "LDA": [5.145, 5.009, 5.037]}, "what_explains_them_in_r²SCAN+rVV10": {"angles_deg": [89.9, 89.9, 90.0], "volume_per_cation_site_A3": 33.49, "density_g_per_cm3": 7.667, "by_element": {"Sc": {"coordination": 6.2, "bond_A": 2.137, "bader_charge_e": 2.12, "mean_born_charge_e": 3.93, "shift_against_O_pm_per_MV_per_cm": 1.95, "shift_against_O_pm_per_percent_of_strain": -0.24}, "Hf": {"coordination": 6.6, "bond_A": 2.127, "bader_charge_e": 2.72, "mean_born_charge_e": 5.19, "shift_against_O_pm_per_MV_per_cm": 1.36, "shift_against_O_pm_per_percent_of_strain": -0.3}, "Zr": {"coordination": 6.5, "bond_A": 2.139, "bader_charge_e": 2.68, "mean_born_charge_e": 5.29, "shift_against_O_pm_per_MV_per_cm": 1.96, "shift_against_O_pm_per_percent_of_strain": -0.16}, "O": {"coordination": 3.4, "bond_A": 2.134, "bader_charge_e": -1.36, "mean_born_charge_e": -2.62}}, "mean_stress_in_the_plane_GPa": 0.6, "anions'_mean_polar_shift_A": 0.218, "vacancies'_and_guest_anions'_sites": [{"what": "anion vacancy", "bonded_sites": ["Hf", "Sc", "Zr"], "nearest_dopant_A": 2.0, "nearest_vacancy_A": 5.8}, {"what": "anion vacancy", "bonded_sites": ["Sc", "Zr", "Zr"], "nearest_dopant_A": 2.2, "nearest_vacancy_A": 5.8}], "effective_polar_frequency_per_cm": 266, "ions'_part_of_the_permittivity_33": {"linear": 35.1, "between fields of ±1 MV/cm": 36.8}, "with_the_ions_clamped": {"e33_C_per_m2": 0.51, "C33_GPa": 443}, "ions'_part_of_e33_C_per_m2": {"linear": -0.58, "between strains of ±0.5%": -0.56}}}, "tetragonal (P4₂/nmc)": {"orientation": "It has its fourfold axis at about 55° to the film's normal.", "mean_static_permittivity": {"r²SCAN+rVV10": 47.6, "r²SCAN": 54.9, "PBEsol": 49.8, "LDA": 39.7}, "static_permittivity_normal_to_the_film": {"r²SCAN+rVV10": 38.0, "r²SCAN": 46.2, "PBEsol": 38.8, "LDA": 36.6}, "static_permittivity's_principal_values": {"r²SCAN+rVV10": [20.0, 48.6, 74.2], "r²SCAN": [20.1, 65.2, 79.2], "PBEsol": [21.4, 51.9, 76.1], "LDA": [21.5, 43.3, 54.3]}, "mean_optical_permittivity": {"r²SCAN+rVV10": 4.86, "r²SCAN": 4.83, "PBEsol": 5.29, "LDA": 5.32}, "gap_eV": {"r²SCAN+rVV10": 4.55, "r²SCAN": 4.56, "PBEsol": 4.05, "LDA": 4.0, "HSE06": 5.7}, "lattice_constants_A": {"r²SCAN+rVV10": [5.148, 5.062, 5.061], "r²SCAN": [5.168, 5.077, 5.073], "PBEsol": [5.135, 5.056, 5.055], "LDA": [5.076, 5.015, 5.014]}, "share_of_Hf_and_Zr_with_eight_bonds_of_those_that_vacancies_allow": {"r²SCAN+rVV10": 1.0, "r²SCAN": 1.0, "PBEsol": 1.0, "LDA": 1.0}, "what_explains_them_in_r²SCAN+rVV10": {"angles_deg": [90.0, 91.0, 90.6], "volume_per_cation_site_A3": 32.97, "density_g_per_cm3": 7.788, "by_element": {"Sc": {"coordination": 6.3, "bond_A": 2.147, "bader_charge_e": 2.12, "mean_born_charge_e": 3.91, "shift_against_O_pm_per_MV_per_cm": 2.03}, "Hf": {"coordination": 6.8, "bond_A": 2.144, "bader_charge_e": 2.74, "mean_born_charge_e": 5.26, "shift_against_O_pm_per_MV_per_cm": 1.71}, "Zr": {"coordination": 6.7, "bond_A": 2.156, "bader_charge_e": 2.69, "mean_born_charge_e": 5.36, "shift_against_O_pm_per_MV_per_cm": 2.07}, "O": {"coordination": 3.5, "bond_A": 2.15, "bader_charge_e": -1.36, "mean_born_charge_e": -2.65}}, "mean_stress_in_the_plane_GPa": 0.4, "anions'_mean_tetragonal_shift_along_a_b_c_A": [0.22, 0.01, 0.0], "vacancies'_and_guest_anions'_sites": [{"what": "anion vacancy", "bonded_sites": ["Hf", "Hf", "Sc", "Zr"], "nearest_dopant_A": 2.1, "nearest_vacancy_A": 5.7}, {"what": "anion vacancy", "bonded_sites": ["Hf", "Sc", "Sc", "Zr"], "nearest_dopant_A": 2.0, "nearest_vacancy_A": 5.7}], "effective_polar_frequency_per_cm": 199, "ions'_part_of_the_permittivity_33": {"linear": 47.5, "between fields of ±1 MV/cm": 48.0}}}, "monoclinic (P2₁/c)": {"not_found": "It relaxed to a structure nearer to the tetragonal phase. It ended 0.36 Å rms from the pure tetragonal phase, with 0 atoms over 0.7 Å from its sites, and 20% of the way to the antipolar phase."}}, "r²SCAN+rVV10_structure_of_the_polar_phase": {"cell_A": [[10.428, 0.008, 0.013], [-0.003, 10.096, 0.013], [-0.003, 0.008, 10.179]], "fractional_positions": {"Sc": "0.9804 0.9957 0.0004; 0.7723 0.4815 0.7308; 0.4876 0.4892 0.5040; 0.5114 0.2698 0.2698", "Hf": "0.9836 0.9900 0.5055; 0.0174 0.7628 0.2545; 0.9875 0.4938 0.4962; 0.0170 0.2597 0.7524; 0.7343 0.7552 0.5011; 0.7358 0.2579 0.4996; 0.4900 0.7477 0.7257; 0.5131 0.7553 0.2492; 0.4883 0.4841 0.0077; 0.5149 0.2611 0.7534; 0.2714 0.9945 0.2459; 0.2306 0.7580 0.0034; 0.2335 0.7597 0.4989; 0.2352 0.2582 0.0073", "Zr": "0.0114 0.7580 0.7545; 0.9864 0.4987 0.9989; 0.0168 0.2546 0.2489; 0.7567 0.9911 0.7506; 0.7656 0.9946 0.2582; 0.7429 0.7639 0.0147; 0.7636 0.4889 0.2522; 0.7557 0.2623 0.9917; 0.4824 0.9740 0.9743; 0.4867 0.9992 0.4944; 0.2540 0.9979 0.7452; 0.2697 0.4899 0.7559; 0.2682 0.4918 0.2532; 0.2356 0.2609 0.5011", "O": "0.8550 0.8674 0.8793; 0.8789 0.8556 0.6302; 0.8687 0.8551 0.3813; 0.8818 0.8565 0.1315; 0.9014 0.6108 0.8330; 0.8268 0.5916 0.5665; 0.9330 0.5910 0.3198; 0.8146 0.5892 0.0746; 0.8734 0.3627 0.8687; 0.8891 0.3553 0.6204; 0.8662 0.3540 0.3725; 0.8925 0.3627 0.1214; 0.9107 0.1092 0.8324; 0.8184 0.0909 0.5810; 0.9315 0.0928 0.3349; 0.8169 0.1038 0.0937; 0.6085 0.8354 0.8670; 0.6278 0.8876 0.6231; 0.6144 0.8871 0.3731; 0.6315 0.9072 0.1165; 0.5908 0.6400 0.5977; 0.6834 0.6599 0.3241; 0.5764 0.6481 0.0808; 0.6221 0.3915 0.8760; 0.6378 0.3775 0.6294; 0.6209 0.3984 0.3808; 0.6362 0.3617 0.1246; 0.6485 0.1225 0.8789; 0.5756 0.1483 0.5926; 0.6733 0.1518 0.3364; 0.3546 0.8549 0.8665; 0.3780 0.8643 0.6141; 0.3638 0.8563 0.3667; 0.3866 0.8506 0.1148; 0.4418 0.5883 0.8351; 0.3349 0.6123 0.5977; 0.4313 0.5970 0.3302; 0.3205 0.5910 0.0742; 0.3701 0.3516 0.8817; 0.3846 0.3556 0.6327; 0.3660 0.3624 0.3835; 0.3866 0.3546 0.1315; 0.4254 0.0849 0.8106; 0.3170 0.0939 0.5681; 0.4324 0.0938 0.3224; 0.3445 0.0953 0.0682; 0.1080 0.8934 0.8753; 0.1299 0.8904 0.6236; 0.1169 0.8970 0.3774; 0.1391 0.8919 0.1287; 0.1730 0.6512 0.8324; 0.0732 0.6558 0.5767; 0.1800 0.6570 0.3291; 0.0661 0.6620 0.0781; 0.1183 0.3934 0.8768; 0.1368 0.3970 0.6259; 0.1155 0.3911 0.3743; 0.1378 0.3954 0.1252; 0.1785 0.1598 0.8296; 0.0705 0.1532 0.5831; 0.1850 0.1585 0.3208; 0.0769 0.1548 0.0767"}}, "notes_on_the_results": {"doubts": ["In LDA the polar cell lies 30% of the way from the pure phase to the tetragonal phase, so its piezoelectric constants can be far from an undistorted one's.", "The methods disagree widely on the polar phase's e33, in C/m²: from -0.37 to -0.04."]}, "run_times": ["one phase's search with PET-MAD, and its r²SCAN+rVV10 relaxations in our DFT code, 3 runs (94 atoms): 1,087 to 1,525 s each on 4 vCPUs (AMD EPYC).", "one phase's search with PET-MAD, and its r²SCAN+rVV10 relaxations in our DFT code, 3 runs (94 atoms): 1,831 to 2,812 s each on 8 vCPUs (AMD EPYC).", "one phase's r²SCAN+rVV10 relaxations in our DFT code as a clamped film, with starts and steps from PET-MAD, 3 runs (94 atoms): 536 to 968 s each on 8 vCPUs (Intel Xeon).", "r²SCAN+rVV10 relaxations and responses to fields and strains, for 2 phases, in our DFT code (94 atoms): 2,337 s on 16 vCPUs (AMD EPYC).", "the phases relaxed again in r²SCAN, in our DFT code, with steps from PET-MAD (94 atoms): 232 s on 8 vCPUs (AMD EPYC).", "r²SCAN relaxations and responses to fields and strains, for 2 phases, in our DFT code (94 atoms): 2,032 s on 16 vCPUs (AMD EPYC).", "the phases relaxed again in PBEsol, in our DFT code, with steps from PET-MAD (94 atoms): 160 s on 8 vCPUs (AMD EPYC).", "PBEsol relaxations and responses to fields and strains, for 2 phases, in our DFT code (94 atoms): 1,679 s on 16 vCPUs (Intel Xeon).", "the phases relaxed again in LDA, in our DFT code, with steps from PET-MAD (94 atoms): 261 s on 8 vCPUs (Intel Xeon).", "LDA relaxations and responses to fields and strains, for 2 phases, in our DFT code (94 atoms): 1,224 s on 16 vCPUs (Intel Xeon).", "HSE06 single points in our DFT code, with a search for lower electronic states (94 atoms): 22 s on one H100."]}